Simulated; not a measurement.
{"formula": "Tl2TeBr2Cl4", "space_group": "I4/m", "property": "refractive index and optical absorption", "method": {"name": "r²SCAN+rVV10 by independent particles, moved to HSE06's gap, without excitons, local fields, phonons or spin–orbit coupling", "program": "dft", "known_error": "In our tests on 54 crystals with direct gaps over 1.2 eV, it missed the refractive index measured below the gap by 3% on average, while Abbe numbers were about a quarter too high, and absorption near the edge was often only half the measured."}, "notes": ["The onsets share the error of HSE06's gap. In our tests on 150 semiconductors to which it gave 1 to 4 eV, HSE06 missed the measured gap by 0.3 eV on average, and was up to about 1 eV too narrow in ionic ones.", "In our tests on five halides of Tl or Pb, HSE06's gap with the coupling was 0.4 to 1.0 eV narrower than the measured one.", "Coordinates of k are in the reciprocal axes of the conventional cell.", "The remaining notes are on the crystal's structure and ground state.", "Without spin–orbit coupling, the gap in r²SCAN+rVV10 of a halide of Tl or Pb is typically about 10% too narrow.", "With spin–orbit coupling a gap in r²SCAN+rVV10 is usually too narrow, so it needn't be nearer the real one than the gap without."], "caution": "Some of these results are doubtful; see the notes after them.", "structure": {"cell": {"a": 7.033, "c": 10.691}, "sites": [["Tl", "4d", 0, 0.5, 0.25], ["Te", "2a", 0, 0, 0], ["Br", "4e", 0, 0, 0.2544], ["Cl", "8h", 0.1994, 0.3017, 0]], "relaxed_in": "r²SCAN+rVV10", "starting_structure": "a calculated one, made by putting other elements into a structure from the Materials Project or the Crystallography Open Database and relaxing it with the learned potential PET-OMat"}, "values": {"refractive_index_at_long_wavelengths": 2.29, "electronic_permittivity": 5.25, "refractive_index_at_589_nm": 2.45, "refractive_index_at_589_nm_by_polarisation": {"across c": 2.38, "along c": 2.59}, "birefringence_at_long_wavelengths": 0.13, "birefringence_at_589_nm": 0.213, "abbe_number": 9.5, "onset_of_direct_absorption_at_1_per_μm_eV": 3.23, "onset_above_band_gap_eV": 0.33, "onset_of_direct_absorption_at_10_per_μm_eV": 3.28, "direct_absorption_at_589_nm_per_μm": 0, "efficiency_of_an_ideal_solar_cell_0.5_μm_thick_by_direct_absorption_percent": 2.4}, "ground_state": {"method": "r²SCAN+rVV10", "program": "dft", "energy_above_hull_meV_per_atom": 0, "magnetic_order": "none"}, "notes_on_the_results": {"notes": ["Every transition is moved up by 0.49 eV, which makes the least direct gap 3.23 eV, as in HSE06. The band gap in HSE06 is 2.89 eV, and without phonons nothing is absorbed between the two.", "The transition across r²SCAN+rVV10's least direct gap, at the zone-boundary point k = (0.5, 0, 0.5), is allowed: its Kane energy 2|p|²/m is 1.43 eV, as a mean over polarisations (0.67 across c and 2.9 along c).", "Up to 10 eV, the mean ε₂, smoothed by 0.1 eV, has peaks of 5.5 at 3.5 eV, 6.6 at 4.2 eV and 8.5 at 6.1 eV.", "Sunlight (AM1.5G) offers 2.5 mA/cm² above the band gap of 2.89 eV, of which a film 500 nm thick on a mirror, with no reflection at its front, absorbs 1.0 by direct transitions. With only the radiative loss of a perfect absorber with that gap, a film's efficiency would be 2.4%. With so indirect a gap a real film also absorbs with a phonon's help, as silicon does, and could be far more efficient.", "Spin–orbit coupling, which is left out, narrows the least direct gap by 0.13 eV, and may move the onsets by as much."]}, "run_times": {"this_property": ["HSE06 single point (9 atoms, 4×4×4 k-mesh): 15 s on 16 vCPUs (Intel Xeon).", "r²SCAN+rVV10 single point with independent-particle optics (9 atoms, 4×4×4 k-mesh, 89 bands, k·p interpolation between the k-points): 36 s on 4 vCPUs (Intel Xeon).", "r²SCAN+rVV10 single point with independent-particle optics (9 atoms, 4×4×4 k-mesh, 1 k-point for the optics, 21 empty bands): 27 s on 4 vCPUs (Intel Xeon).", "Together these used 8.2 vCPU-minutes."]}}